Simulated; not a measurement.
{"formula": "YRh4In6", "space_group": "I-42m", "property": "electric field gradients and quadrupole couplings", "method": {"name": "r²SCAN", "program": "dft", "known_error": "In our tests on 74 crystals, 83 quadrupole couplings of various elements lay typically 10% from the measured ones, and within 25% four times in five, though small ones can be far off."}, "notes": ["The gradients are for atoms at rest. Vzz is the tensor's principal value of largest size. A coupling is the size of eQVzz/h, for the isotope's tabulated quadrupole moment Q (Stone, IAEA, INDC(NDS)-0833, 2021). A site's number counts its element's sites in the structure's order.", "Spin–orbit coupling is left out, which can move the gradients at and beside In. In our tests it moved some heavy elements' by next to nothing, and Bi's in Bi₂Se₃ by over half."], "caution": "Some of these results are doubtful; see the notes after them.", "values": {"sites": {"Y": {"Vzz_1e21_V_per_m2": 7.19, "asymmetry": 0.0}, "Rh": {"Vzz_1e21_V_per_m2": 6.92, "asymmetry": 0.14}, "In1": {"Vzz_1e21_V_per_m2": -20.7, "asymmetry": 0.99, "isotope": "115In", "quadrupole_coupling_size_MHz": 386, "highest_NQR_line_MHz": 58.8}, "In2": {"Vzz_1e21_V_per_m2": -21.7, "asymmetry": 0.09, "Vzz_axis": "towards a neighbouring Rh", "isotope": "115In", "quadrupole_coupling_size_MHz": 406, "highest_NQR_line_MHz": 67.6}}}, "structure": {"cell": {"a": 6.874, "c": 9.904}, "sites": [["Y", "2a", 0, 0, 0], ["Rh", "8i", 0.1805, 0.1805, 0.4285], ["In", "4c", 0, 0.5, 0], ["In", "8i", 0.1722, 0.1722, 0.7072]], "relaxed_in": "r²SCAN", "starting_structure": "a calculated one from the Alexandria database"}, "ground_state": {"method": "r²SCAN", "program": "dft", "energy_above_hull_meV_per_atom": 89, "magnetic_order": "none"}, "notes_on_the_results": {"notes": ["By Löwdin's projections, In1's p orbital along the axis of Vzz holds 0.76 electrons, and the two across it 0.61 each on average; In2's p orbital along the axis of Vzz holds 0.77 electrons, and the two across it 0.57 each on average. These counts move charge from anions to cations, so they compare only between sites with like neighbours, and to about 0.03 electron. In our tests such counts followed large changes of a gradient, but not always those of about 10%.", "At Y and Rh, a coarser mesh of k-points may change the gradient by up to a quarter, or by 0.04 × 10²¹ V/m² where it is small.", "Where the asymmetry is near 1, Vzz's sign and axis say little."]}, "run_times": {"this_property": ["r²SCAN single point with electric field gradients (11 atoms, 800 k-points): 16 s on 16 vCPUs (AMD EPYC).", "r²SCAN single point with electric field gradients (11 atoms, 7×7×7 k-mesh): 25 s on 4 vCPUs (AMD EPYC).", "r²SCAN single point (11 atoms, 7×7×7 k-mesh): 39 s on 4 vCPUs (AMD EPYC).", "Together these used 8.5 vCPU-minutes."]}}